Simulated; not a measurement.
{"formula": "CrMn2AlC", "space_group": "P4/mmm", "property": "orbital make-up of the electronic states", "method": {"name": "r²SCAN, with Löwdin's projections of the states", "program": "our DFT code", "known_error": "In our tests on 61 crystals, our DFT code and VASP agreed within 0.05 eV on a centre and 1 point on a share nine times in ten, but another choice of orbitals often changes a share by 10 to 60% of itself, and typically moves a centre by 0.1 eV, or by 0.3 for an early metal's d and 0.7 for a metal's p."}, "notes": ["Our DFT code projects the states on free atoms' orbitals, made orthogonal by Löwdin's method, and our own script averages over energy, so counts and shares are approximate.", "A shell's centre is the mean energy of the middle 80% of its filled states, over all its element's atoms, and its marks are the means around their 10% and 90% points. Its count includes its share of the bonds, so a formally empty shell has one too.", "Energies are from the Fermi level, and states are counted down to −12 eV, or −17 for Cr 3d, Al 3p and C 2p. A shell may have gaps between its marks, so its centre is a mean and needn't be a level. Weight in a distant band can pull a mark far out, and the centre too.", "Densities of states are of both spins, and are converged to about 5%, except beside narrow peaks and in dips. Those at the Fermi level are averaged over about 0.1 eV, so beside a steep edge they take in its tail.", "The rest of the states lies in shells that aren't named, such as most elements' outer s, or in no orbital, as between the atoms. Most metals' empty p shells aren't projected on, so their neighbours' counts and shares take in part of that weight.", "The remaining notes are on the crystal's structure and ground state.", "r²SCAN puts the magnetic metals Cr, Fe and Co too low in energy beside many of their compounds, so one that has been made can seem unstable, most of all where that element is among its competing phases.", "r²SCAN can give a metal moments that are too large, or that the real one lacks, and can choose the wrong order."], "caution": "The crystal's structure or ground state is in some doubt; see the notes after the results.", "structure": {"cell": {"a": 3.95, "c": 3.868}, "sites": [["Cr", "1a", 0, 0, 0], ["Mn", "2e", 0, 0.5, 0.5], ["Al", "1c", 0.5, 0.5, 0], ["C", "1b", 0, 0, 0.5]], "relaxed_in": "r²SCAN", "starting_structure": "a calculated one from the Alexandria database"}, "values": {"filled_shells": {"Cr 3d": {"electrons_per_atom": 5.2, "centre_eV": -1.86, "lower_mark_eV": -5.4, "upper_mark_eV": -0.4}, "Mn 3d": {"electrons_per_atom": 5.6, "centre_eV": -2.71, "lower_mark_eV": -5.1, "upper_mark_eV": -0.8}, "Al 3p": {"electrons_per_atom": 2.5, "centre_eV": -3.08, "lower_mark_eV": -6.2, "upper_mark_eV": -1.0}, "C 2p": {"electrons_per_atom": 3.5, "centre_eV": -4.69, "lower_mark_eV": -6.8, "upper_mark_eV": -1.9}}, "states_at_the_fermi_level_per_eV_per_atom": 0.41, "mean_states_per_eV_per_atom_in_ranges_from_the_fermi_level": {"−1.5 to 0 eV": 0.86, "−0.3 to 0 eV": 0.44, "0 to 0.3 eV": 0.38, "0 to 1.5 eV": 0.52}, "shares_at_the_fermi_level_percent": {"Cr 3d": 42, "Mn 3d": 40, "Al 3p": 7, "C 2p": 4, "the rest": 8}, "states_at_the_fermi_level_per_eV_per_atom_of_its_element": {"Cr 3d": 0.86, "Mn 3d": 0.41, "Al 3p": 0.14, "C 2p": 0.081}}, "ground_state": {"method": "r²SCAN", "program": "our DFT code", "energy_above_hull_meV_per_atom": 13, "magnetic_order": "antiferromagnetic"}, "notes_on_the_results": {"notes": ["Within 1.5 eV of the Fermi level the density of states, per eV and atom and averaged over about 0.1 eV, is highest (1.27) at −0.90 eV. It stays above half of that from −1.58 to −0.33 eV, which reaches beyond those 1.5 eV. Within 1.5 eV of the Fermi level it is lowest (0.19) at +0.55 eV.", "The remaining notes are on the crystal's structure and ground state.", "In its magnetic order, a distortion strains the crystal by up to 1.3%, which is averaged out in the structure that is given."]}, "run_times": {"this_property": ["Our DFT code, r²SCAN single point with density of states (10 atoms, 9×9×9 k-mesh, 17×17×17 k-mesh for the density of states, spin-polarised): 69 s on 16 vCPUs (AMD EPYC)."]}}